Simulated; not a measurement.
{"formula": "SrCrF6", "space_group": "R-3", "property": "relaxed structure and formation energy", "method": {"name": "r²SCAN+U (U = 1 eV on Cr)", "program": "dft", "known_error": "On oxides and halides with a U in our tests, it missed measured formation enthalpies by 0.03 eV per atom and volumes by 1% on average. Its competing phases and elements may have used any of our builds. Put on one zero, their energies agreed within 0.13 meV per atom in nine of ten, but about one magnetic run in fifty ended in another state."}, "notes": ["The hull is built from a list of measured and predicted phases of these elements, in the same method. Most of those were relaxed by a learned potential and then loosely by DFT, which in a few left the potential's cell as it was.", "The energies of the metals with a U, and of O₂, F₂ and Cl₂, each have a shift that is fitted to measured formation enthalpies.", "In our tests on fluorides of Cr and Co, the method favoured the metal's higher valence by about 0.2 eV per metal atom, which bears on the energy above the hull.", "The formation energy is relative to fcc Sr (ferromagnetic in r²SCAN, unlike the real metal; the moments lower that metal by about 8 meV per Sr atom), Cr's fitted energy and F₂'s fitted energy.", "In our tests on five chlorides and bromides, the gap in r²SCAN with a U was up to 1.5 eV too narrow. We have tested no fluoride, whose gap may be several eV too narrow.", "r²SCAN+U can choose the wrong magnetic order, or give one to a crystal that really has none."], "caution": "Some of these results are doubtful; see the notes after them.", "structure": {"cell": {"a": 5.291, "c": 14.748}, "sites": [["Sr", "3a", 0, 0, 0], ["Cr", "3b", 0, 0, 0.5], ["F", "18f", -0.0228, 0.2683, 0.5722]], "relaxed_in": "r²SCAN+U (U = 1 eV on Cr)", "before_relaxation": {"source": "a guess, made by putting other elements into another crystal's structure, and relaxing or resizing it with learned potentials", "space_group": "R-3", "cell": {"a": 5.514, "c": 15.044}, "sites": [["Sr", "3a", 0, 0, 0], ["Cr", "3b", 0, 0, 0.5], ["F", "18f", 0.0211, 0.2804, 0.5707]]}}, "values": {"formation_energy_eV_per_atom": -3.277, "energy_above_hull_meV_per_atom": 31, "band_gap_eV": 1.12, "gap_is_direct": false, "least_direct_gap_eV": 1.26, "density_g_per_cm3": 3.53, "volume_Å3_per_atom": 14.9, "magnetic_order": "ferromagnetic", "kind_of_order_is_decided_in_this_method": false, "net_moment_μB_per_formula_unit": 2.0, "dimensions_of_bonding": 3, "is_polar": false, "nearest_neighbours_Å": {"Cr–F": 1.83, "Sr–F": 2.44}, "neighbours": {"Sr": "6 F at 2.44 Å [SrF₆ octahedron]", "Cr": "6 F at 1.83 Å [CrF₆ octahedron]", "F": "1 Cr at 1.83 Å and 1 Sr at 2.44 Å"}, "shortest_distances_of_other_pairs_Å": {"Sr–Cr": 3.92}, "lowest_mixture_of_other_formulas": [{"formula": "SrCr2F10", "space_group": "C2", "share_of_atoms": 0.812, "formation_energy_eV_per_atom": -3.013, "structure_is_by_analogy": true}, {"formula": "SrF2", "space_group": "Fm-3m", "share_of_atoms": 0.188, "formation_energy_eV_per_atom": -4.254, "structure_is_from": "the Materials Project"}], "energy_above_that_mixture_meV_per_atom": -31}, "measured": ["Measured on SrCrF6 (R-3m): volume 12.52 Å³/atom (diffraction)."], "notes_on_the_results": {"notes": ["DFT reaches this structure both by itself and after a learned potential has taken the relaxation's first steps. No distortion of lower symmetry was looked for, except any that an order of spins or orbitals brings, so the crystal may be unstable against one.", "The lowest orders that were compared lie within 1 meV per magnetic atom of each other, so in this method the crystal would order only below about 10 K, if at all, unless other pairs of spins couple more strongly.", "Through its 6 F, Sr shares corners with 6 Cr. Through its 6 F, Cr shares corners with 6 Sr.", "The crystal lies 31 meV per atom above another structure of this formula, one from the Materials Project in space group C2/m. That structure has a formation energy of −3.308 eV per atom and 12.5 Å³ per atom, and is listed with 8 atoms in its primitive cell. On its own mesh of k-points, that structure's gap is 1.0 eV in r²SCAN+U (a full calculation may find another magnetic order, and a gap that differs by about 1 eV).", "The magnetic order is undecided, since the lowest states are too close to rank with confidence.", "The gap depends on the order: in r²SCAN+U and on the same k-points, another state, with opposed spins and no net moment, has a gap that is 0.09 eV wider.", "Occupations of the d shells' natural orbitals, out of 1 for each spin, with U = 1 eV on Cr: Cr, majority 0.96 × 2, 0.33 × 2, 0.27 and minority 0.28 × 2, 0.19, 0.15 × 2.", "The electrons with a U may settle in several states, and this is the lowest that a search found in this cell.", "The band gap is indirect, from the zone-boundary point k = (0.5, 0, 0.5) to Γ. Both edges of the gap belong to the majority spin. The least direct gap within one spin lies at the zone-boundary point k = (0.5, 0, 0.5). Here k is in the reciprocal axes of the conventional cell."]}, "run_times": {"relaxation_and_ground_state": ["The learned potential PET-OMat, first guess at the structure, which DFT may not use (8 atoms): 8 s on 4 vCPUs (Intel Xeon).", "r²SCAN+U single point, 12 runs (spin-polarised): from 10 s (8 atoms, 50 k-points, light settings) to 34 s (8 atoms, 392 k-points) on 4 vCPUs (Intel Xeon), summing to 3.6 min.", "r²SCAN+U single point (16 atoms, 196 k-points, spin-polarised): 12 s on 16 vCPUs (Intel Xeon).", "r²SCAN+U search for the lowest filling of the orbitals, 3 runs (8 atoms, spin-polarised, light settings): from 8 s to 37 s (both of those: 25 k-points) on 4 vCPUs (Intel Xeon), summing to 81 s.", "r²SCAN+U relaxation, 3 runs (8 atoms, spin-polarised): from 22 s (98 k-points, 2 steps) to 36 s (4×4×4 k-mesh, 9 steps) on 4 vCPUs (Intel Xeon), summing to 89 s.", "r²SCAN+U single point (8 atoms, 4×4×4 k-mesh, light settings): 10 s on 4 vCPUs (Intel Xeon).", "r²SCAN+U single point with band energies, 2 runs (8 atoms, 392 k-points, spin-polarised): 6 s (bands at 91 k-points) and 8 s (bands at 26 k-points) on 16 vCPUs.", "Together these used 34 vCPU-minutes."]}}